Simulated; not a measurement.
{"formula": "Pt12InSn3", "space_group": "P4/mmm", "property": "Mössbauer parameters", "of": {"nucleus": "119Sn"}, "method": {"name": "r²SCAN", "program": "dft", "known_error": "In our tests its isomer shifts missed 27 measured ones by 0.12 mm/s on average, and its splittings were typically a quarter off, and too large for tin(II)."}, "notes": ["The parameters are for atoms at rest. Velocities are for the γ ray of 23.87 keV. The splitting has the sign of eQVzz, for the excited level's tabulated quadrupole moment Q of −132 mb (Stone, IAEA, INDC(NDS)-0833, 2021). A site's number counts its element's sites in the structure's order.", "The isomer shift is against CaSnO₃ or SnO₂, from the density at the nucleus by a straight line that is fitted to the measured shifts of 27 sites. How well it ranks similar crystals hasn't been tested.", "Spin–orbit coupling is left out, which can move the gradients at and beside Pt, In and Sn. In our tests it moved some heavy elements' by next to nothing, and Bi's in Bi₂Se₃ by over half."], "values": {"sites": {"Sn1": {"isomer_shift_mm_per_s": 1.42, "quadrupole_splitting_mm_per_s": 0.0, "Vzz_1e21_V_per_m2": 0.034, "asymmetry": 0, "Vzz_axis": "along c"}, "Sn2": {"isomer_shift_mm_per_s": 1.42, "quadrupole_splitting_mm_per_s": 0.01, "Vzz_1e21_V_per_m2": -0.171, "asymmetry": 0, "Vzz_axis": "along c"}}, "mean_isomer_shift_mm_per_s": 1.42}, "structure": {"cell": {"a": 4.023, "c": 16.08}, "sites": [["Pt", "1a", 0, 0, 0], ["Pt", "1b", 0, 0, 0.5], ["Pt", "2g", 0, 0, 0.2511], ["Pt", "4i", 0, 0.5, 0.1252], ["Pt", "4i", 0, 0.5, 0.375], ["In", "1c", 0.5, 0.5, 0], ["Sn", "1d", 0.5, 0.5, 0.5], ["Sn", "2h", 0.5, 0.5, 0.2474]], "relaxed_in": "r²SCAN", "starting_structure": "a calculated one from the Alexandria database"}, "ground_state": {"method": "r²SCAN", "program": "dft", "energy_above_hull_meV_per_atom": 0, "magnetic_order": "none"}, "notes_on_the_results": {"notes": ["By Löwdin's projections, Sn1's valence shell holds 1.45 s and 2.56 p electrons, of which the p orbital along the axis of Vzz holds 0.85 electrons, and the two across it 0.85 each on average; Sn2's valence shell holds 1.45 s and 2.56 p electrons, of which the p orbital along the axis of Vzz holds 0.85 electrons, and the two across it 0.85 each on average. These counts move charge from anions to cations, so they compare only between sites with like neighbours, and to about 0.03 electron. In our tests an imbalance of under 0.2 electron followed the gradient poorly. In a few test crystals an s electron was worth about +3.6 mm/s of shift, and a p electron −0.4."]}, "run_times": {"this_property": ["r²SCAN single point with electric field gradients (16 atoms, 726 k-points): 25 s on 16 vCPUs (Intel Xeon).", "r²SCAN single point with electric field gradients (16 atoms, 324 k-points): 44 s on 4 vCPUs (Intel Xeon).", "r²SCAN single point (16 atoms, 864 k-points): 28 s on 16 vCPUs (AMD EPYC).", "Together these used 17 vCPU-minutes."]}}